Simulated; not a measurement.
{"formula": "RbBa2P5O15", "space_group": "Pc", "property": "relaxed structure and ground state", "method": {"name": "PBE", "program": "VASP 6.6.1", "in_general": "The crystal is relaxed with density functional theory in VASP, a plane-wave PAW code, using PBE, a GGA functional, with spin. DFT starts from a learned potential's guess (PET-MAD or PET-OMat) where that lies near the starting structure, and from the starting structure too where the guess goes far. A few collinear magnetic orders are tried wherever a moment survives, and the relaxation keeps the starting symmetry unless such an order lowers it. All this is at 0 K, for perfectly ordered crystals, without zero-point energy, spin–orbit coupling, a Hubbard U or long-range dispersion forces. VASP gives the energies, forces and stresses, and our own optimiser moves the atoms and the cell, with the stress corrected for the finite cutoff."}, "structure": {"cell": {"a": 8.843, "b": 7.451, "c": 14.153, "beta": 128.6}, "sites": [["Rb", "2a", -0.0061, 0.1419, -0.0038], ["Ba", "2a", 0.181, 0.3397, 0.3757], ["Ba", "2a", 0.5919, 0.3643, 0.2902], ["P", "2a", 0.0927, 0.3914, 0.6072], ["P", "2a", 0.3915, 0.1536, 0.984], ["P", "2a", 0.4194, 0.1578, 0.7858], ["P", "2a", 0.7625, 0.3429, 0.6193], ["P", "2a", 0.8051, 0.0503, 0.1845], ["O", "2a", 0.1958, 0.4567, 0.1966], ["O", "2a", 0.2363, 0.2231, 0.6475], ["O", "2a", 0.2898, 0.0149, 0.4739], ["O", "2a", 0.3291, 0.2124, 0.8538], ["O", "2a", 0.3655, 0.3168, 0.0361], ["O", "2a", 0.4362, 0.041, 0.2816], ["O", "2a", 0.5771, 0.3531, 0.4914], ["O", "2a", 0.5872, 0.2791, 0.8296], ["O", "2a", 0.6182, 0.1145, 0.0522], ["O", "2a", 0.7685, 0.1628, 0.6852], ["O", "2a", 0.8069, 0.1263, 0.2838], ["O", "2a", 0.8216, 0.4928, 0.7068], ["O", "2a", 0.9334, 0.2965, 0.6109], ["O", "2a", 0.976, 0.0891, 0.1897], ["O", "2a", 0.9997, 0.4303, 0.4768]], "relaxed_in": "PBE", "starting_structure": "a measured one from the Crystallography Open Database", "before_relaxation": {"space_group": "Pc", "cell": {"a": 8.681, "b": 7.312, "c": 13.837, "beta": 128.5}, "sites": [["Rb", "2a", 0, 0.1419, 0], ["Ba", "2a", 0.1846, 0.3415, 0.3802], ["Ba", "2a", 0.5922, 0.3731, 0.2901], ["P", "2a", 0.092, 0.395, 0.6084], ["P", "2a", 0.3895, 0.158, 0.984], ["P", "2a", 0.4145, 0.1497, 0.7819], ["P", "2a", 0.761, 0.3446, 0.6209], ["P", "2a", 0.8058, 0.0506, 0.1867], ["O", "2a", 0.1997, 0.4541, 0.1991], ["O", "2a", 0.2359, 0.2261, 0.6442], ["O", "2a", 0.291, 0.0118, 0.4781], ["O", "2a", 0.3274, 0.2117, 0.851], ["O", "2a", 0.3575, 0.3255, 0.0327], ["O", "2a", 0.4195, 0.0506, 0.2748], ["O", "2a", 0.5796, 0.3578, 0.4915], ["O", "2a", 0.5911, 0.2612, 0.8286], ["O", "2a", 0.6195, 0.1222, 0.0555], ["O", "2a", 0.7635, 0.1626, 0.6838], ["O", "2a", 0.8168, 0.1234, 0.2912], ["O", "2a", 0.8184, 0.4955, 0.7093], ["O", "2a", 0.9381, 0.2991, 0.6175], ["O", "2a", 0.9764, 0.0848, 0.1891], ["O", "2a", 0.9928, 0.4389, 0.4768]]}}, "values": {"volume_Å3_per_atom": 15.84, "density_g_per_cm3": 3.44, "formation_energy_eV_per_atom": -2.464, "band_gap_eV": 5.2, "least_direct_gap_eV": 5.21, "magnetic_order": "none"}, "measured": ["Measured at 173 K: a = 8.681 Å, b = 7.312 Å, c = 13.837 Å and β = 128.50° (Zhao et al., Journal of the American Chemical Society, 2014; COD 4121993). The relaxed volume is 6.0% larger. In the measured cell, the relaxed fractional coordinates put every atom within 0.15 Å of its measured place."], "notes_on_the_results": {"notes": ["Relaxed RbBa₂P₅O₁₅: space group Pc, 46 atoms in the primitive cell, 15.84 Å³ per atom, 3.44 g/cm³", "Neighbours: Rb has 10 O at 2.87 to 3.53 Å [2 more O at 3.83 to 3.87 Å]. Ba1 and Ba2 have 8 O at 2.64 to 3.13 Å [more O from 3.59 Å]. P1, P2, P3, P4 and P5 have 4 O at 1.49 to 1.65 Å. O1, O5 and O15 have 1 P at 1.51 Å, 2 Ba at 2.76 to 3.12 Å and 1 Rb at 3.20 to 3.24 Å. O2 and O10 have 2 P at 1.61 to 1.65 Å (128 to 138° apart) and 1 Rb at 3.29 to 3.52 Å. O3, O8 and O14 have 1 P at 1.49 to 1.50 Å, 1 Ba at 2.65 to 2.78 Å and 1 Rb at 2.87 to 3.06 Å. O4, O9 and O13 have 2 P at 1.61 to 1.64 Å (131 to 142° apart). O6 has 1 P at 1.49 Å, 1 Ba at 2.74 Å and 1 Rb at 3.53 Å. O7 and O12 have 1 P at 1.50 Å and 2 Ba at 2.79 to 3.11 Å. O11 has 1 P at 1.51 Å, 2 Ba at 2.64 and 3.13 Å and 1 Rb at 3.09 Å. The shortest Ba–P distance is 3.44 Å and Rb–P 3.63 Å.", "Formation energy: −2.464 eV per atom, from bcc Rb (space group Im-3m), bcc Ba (space group Im-3m), black P (space group Cmce; measured enthalpies usually start from red P or else from white P, which lies higher) and O₂ molecules.", "Magnetism: no moments survive from a start with parallel spins.", "Band gap (PBE): 5.20 eV, indirect, from the zone-boundary point k = (0.5, 0.5, 0) to Γ. The least direct gap is 5.21 eV, at Γ. Here k is in the reciprocal axes of the conventional cell."]}, "run_times": {"this_calculation": ["The learned potential PET-MAD, first guess at the structure, which DFT may not use (46 atoms): 21 s on 4 vCPUs (AMD EPYC).", "VASP, PBE single point, 2 runs (46 atoms): 2.9 min (8 k-points, spin-polarised, light settings) and 6.0 min (36 k-points) on 32 vCPUs.", "The learned potential PET-OMat, finite-difference Hessian to precondition DFT's relaxation (46 atoms): 24 s on 4 vCPUs (AMD EPYC).", "VASP, PBE relaxation (46 atoms, 8 k-points, 6 steps): 16 min on 32 vCPUs (AMD EPYC).", "VASP, PBE single point with band energies (46 atoms, 18 k-points, bands at 81 k-points): 28 min on 32 vCPUs (AMD EPYC).", "Together these used 28 vCPU-hours."]}}